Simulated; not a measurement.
{"formula": "Ag2HgGeTeSe3", "space_group": "Cm", "property": "lattice thermal conductivity", "of": {"temperature_K": 600}, "method": {"name": "the phonons' Boltzmann equation with three-phonon, four-phonon and isotope scattering but none by electrons, and wave-like tunnelling between branches, on forces from r²SCAN+rVV10", "program": "The DFT code, phono3py 4.13 and FourPhonon 1.3, with our own scripts for the force constants", "known_error": "In our tests near 300 K, some in PBEsol, crystals that were too anharmonic for this method or had imaginary modes came out at 0.3 to 4 times the measured value."}, "notes": ["Te and Se are ordered here on sites with like surroundings, over which a real sample may mix them at random. The conductivity is the ordered model's. Scattering by disorder is left out, so the disordered alloy's may be several times lower, above all where it mixes unlike masses.", "The supercells' electrons are smeared by 0.2 eV, which weakens any anomaly that comes from the Fermi surface.", "Wavevectors q are in the reciprocal axes of the conventional cell.", "The values leave out spin–orbit coupling.", "The remaining notes are on the crystal's structure and ground state.", "r²SCAN+rVV10 puts Cu's and Ag's filled d levels too high, so such a compound's gap is typically 0.6 to 1.1 eV too narrow, and can close."], "caution": "Some of these results are doubtful; see the notes after them.", "structure": {"cell": {"a": 8.58, "b": 8.348, "c": 7.34, "beta": 124.38}, "sites": [["Ag", "4b", 0, 0.2219, 0], ["Hg", "2a", 0.4382, 0, 0.4843], ["Ge", "2a", 0.9499, 0, 0.4815], ["Te", "2a", 0.3164, 0, 0.7618], ["Se", "2a", 0.8292, 0, 0.7017], ["Se", "4b", 0.3602, 0.2722, 0.2441]], "relaxed_in": "r²SCAN+rVV10", "starting_structure": "a calculated one from the Open Quantum Materials Database"}, "values": {"conductivity_W_per_m_K": null}, "ground_state": {"method": "r²SCAN+rVV10", "program": "dft", "energy_above_hull_meV_per_atom": 30, "magnetic_order": "none"}, "notes_on_the_results": {"notes": ["The conductivity isn't settled, since in displacements as large as thermal motion's at 600 K the cubic forces are 34.8% of the harmonic ones, and we trust force constants of the lattice at rest only up to 30%. The fitted force constants give no imaginary phonon.", "Its phonons' widths are on average 66.5% of their frequencies, counting none as over 100%, where we trust this perturbation theory only up to 8%. Without four-phonon scattering, whose calculated rates are unsure once they are so high, the mean width would be 31.0%. The solution itself came to 0.31 W/(m K), as a mean over directions. That and the figures below may be far off, and count as no values. In our tests, crystals that were too anharmonic mostly came out at 0.4 to 0.9 times their measured conductivities, but CuI at 4 times. The force constants were fitted to the forces in 178 randomly displaced supercells, without the long-range forces of Born charges, which need a gap.", "By direction, the solution came to 0.29 W/(m K) along a, 0.32 along b and 0.30 along c, and its principal values are 0.29, 0.32 and 0.32. The lowest lies 21° from a.", "In r²SCAN+rVV10 the crystal has no gap, or one of under 0.1 eV. Heat that electrons carry, which is most of a good metal's, is left out, and so is their scattering of phonons. In our test, InAs, InSb and black phosphorus, whose calculated gaps are under 0.1 eV, came within 13% of their measured conductivities. Cu, TiC and θ-TaN came within 15% of the lattice's part in published calculations that have that scattering, but W was 4 times as high. Al was about 2 to 3.5 times as high as published even without it. TiN, HfN, TaC and NbC, which were checked for their high values, were 4 to 9 times as high as published lattice parts.", "The heat capacity is 1.51 MJ/(m³ K). In displacements as large as classical thermal motion's, the cubic forces are 35% of the harmonic ones. The strongest bonds set that figure, which says little of a loosely held atom. Over all the modes, most of which carry little heat, the phonons' widths are on average 66.5% of their frequencies, and would be 31.0% without four-phonon scattering. Four-phonon collisions make 54% of the scattering of those that carry the heat.", "Half of the heat is carried by phonons below 53 cm⁻¹, and nine tenths below 159, in a spectrum that reaches 275 and whose widest gap runs from 187 to 228. Half is carried by free paths of over 0.17 nm, in modes that hold 4.0% of the heat capacity. Half is carried by phonons that are faster than 0.81 km/s, and half by those that live longer than 0.21 ps. These medians follow whichever modes still carry the heat, so more scattering can raise them.", "By frequency, in steps of 25 cm⁻¹ from zero, the shares of the heat are 24, 23, 27, 10, 3, 2, 3, 1, 0 and 5%, with 3% above 250. By branch, counted from the lowest at each wavevector, the first 6 carry 2, 11, 11, 5, 5 and 7%, and the other 18 together 59%.", "These are the 8 modes with the largest shares of the heat on this mesh of 1,458 wavevectors, each with its number of equivalent wavevectors, its frequency, speed and lifetime, and their joint share: branch 3 at q = (2/9, 0, −1/9), ×2, 13 cm⁻¹, 1.4 km/s, 1.3 ps, 0.7%; branch 2 at q = (1/9, 0, −2/9), ×2, 13 cm⁻¹, 1.3 km/s, 1.4 ps, 0.6%; branch 2 at q = (1/9, 0, 0), ×2, 7 cm⁻¹, 1.3 km/s, 0.96 ps, 0.5%; branch 3 at q = (2/9, 0, −2/9), ×2, 13 cm⁻¹, 1.1 km/s, 2.1 ps, 0.5%; branch 2 at q = (0, 0, 1/9), ×2, 9 cm⁻¹, 1.4 km/s, 0.77 ps, 0.5%; branch 9 at q = (1/9, 1/9, 1/3), ×4, 72 cm⁻¹, 2.1 km/s, 0.28 ps, 0.5%; branch 2 at q = (2/9, 0, −2/9), ×2, 12 cm⁻¹, 1.0 km/s, 2.1 ps, 0.5%; branch 9 at q = (0, 1/9, 1/3), ×4, 65 cm⁻¹, 2.2 km/s, 0.24 ps, 0.5%. The modes nearest Γ also stand for the longer waves that the mesh misses, so their shares, and those of the lowest frequencies, depend on the mesh. The four-phonon rates are sampled at random, so the lifetime and share of a mode that is scattered mostly that way can be far off.", "It would be 12% higher without four-phonon scattering, the same with one isotope of each element, and the same by relaxation times, which treat every collision as resisting the flow. Tunnelling between modes gives 95% of it, or 0.30 W/(m K), which is left out of the shares of the heat above. In grains of 100 nm, whose walls scatter every phonon, it is 0.31 W/(m K), or 100% as much. Of the heat in those grains, tunnelling aside, half is carried below 53 cm⁻¹ and nine tenths below 159, and the lowest three branches carry 24%. With the bulk crystal's tunnelling, the conductivity within such a grain is 0.29 W/(m K) along a, 0.32 along b and 0.30 along c. Tunnelling isn't calculated again for the mean values without four-phonon scattering, with one isotope of each element and in grains, but is held at 0.30 W/(m K).", "By the fitted force constants, the lowest optical mode at Γ is 6 cm⁻¹, moving the atoms mostly along b, with 40% of its kinetic energy on Hg, 36% on Ag, 12% on Se and 11% on Te; and the lowest mode of the waves that double the cell, at q = (1/2, 1/2, 1/2), is 6 cm⁻¹, with 47% of its kinetic energy on Ag, 26% on Hg, 14% on Te and 13% on Se. Under 40 cm⁻¹ the fit can be off by tens of cm⁻¹, and can hide a weak instability.", "At 600 K its phonons are strongly damped. Heat then also shifts their frequencies, which is left out, and can change the value by a third or more.", "In its harmonic spectrum, by frozen waves, a mode at Γ or on the zone's boundary is too soft, beside the calculation's noise, to be sure of its frequency or that it's real.", "The remaining notes are on the crystal's structure and ground state.", "The crystal's relaxation moved far from the starting structure."]}, "run_times": {"this_property": ["Drawing of randomly displaced supercells: 2 s on 4 vCPUs (AMD EPYC).", "r²SCAN+rVV10 single point, 182 runs: from 15 s (24 atoms, 32 k-points) to 1.9 min (40 atoms, 60 k-points) on 16 vCPUs, summing to 1.7 h.", "phono3py and FourPhonon, phonon Boltzmann transport with three-phonon scattering and randomly sampled four-phonon processes, after a fit of force constants to given forces (8 atoms, 1,458 three-phonon q-points): 5.4 min on 16 vCPUs (Intel Xeon).", "Together these used 29 vCPU-hours."]}}